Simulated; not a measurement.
{"material": "amorphous Si₆₉B₃₁ oxide", "family": "silicate glasses and oxynitrides", "design": {"base": "Si", "second": "B", "second_percent": 31, "third": null, "third_percent": 0, "fourth": null, "fourth_percent": 0, "nitrogen": 0}, "nominal_atomic_percent": {"B": 10.9, "O": 64.85, "Si": 24.25}, "method": "One cell of this glass, which learned potentials quenched from the melt and DFT then relaxed. One cell's values scatter about the glass's. Springs kept the hot anions from pairing. So fast a quench leaves more disorder than a real glass has, and the composition may really crystallise or unmix. VASP then calculated the cells in r²SCAN+rVV10 at one k-point, without spin. A cell counts as relaxed if no force is over 0.15 eV/Å. A learned potential proposes how the ions follow a strain or a field, and directions in which it slides are pinned. That can leave one cell's modulus a fifth too high. The moduli are Voigt's averages, an upper bound. Neighbours are counted within 1.32 times the cation's usual distance to its three nearest anions, and their means are over the cations. The mean bond length averages each kind of bond's median. The formation energy is from the elements' crystals and molecules, whose runs had their own cutoff and k-meshes, with no correction. The electrons' responses are plain r²SCAN's. The spectrum is of independent electrons on a finer mesh, with the empty bands raised by HSE06's shift. Tauc's line is fitted where α is 30,000 to 200,000 per cm, and no gap is given where it ends well below the cells' lowest transitions. The index is at 633 nm, from ε∞ in a finite field, with that spectrum's dispersion.", "check_against_measurements": {"summary": "Against measurements on dense films and bulk glasses of oxides and oxynitrides, this method's mean error, and its root-mean-square error in a change, were: density 1% low and 5% (45 cases); Young's modulus 18% low and 21% (29 cases); index 1% high and 3% (34 cases); dielectric constant κ 3% low and 37% (76 cases); Tauc gap 13% low and 23% (31 cases, and 1 with no value). Over amorphous materials of all sorts, they were 1% high and 2% for 50 bond lengths, and 1% high and 13% for 53 coordination numbers. No formation energy or thermal conductivity was compared.", "properties": {"density": {"bar": "met", "least_change_taken_as_resolved": "12%"}, "Young's modulus": {"bar": "missed, with an error in a change of 21% (23% among films), against a bar of 11% and 64% for predicting no change", "least_change_taken_as_resolved": "26%"}, "refractive index": {"bar": "missed, with an error in a change of 4.1% among films, against a bar of 3.5% and 19% for predicting no change", "least_change_taken_as_resolved": "7%"}, "dielectric constant κ": {"bar": "missed, with an error in a change of 37% (45% among films), against a bar of 15% and 90% for predicting no change", "least_change_taken_as_resolved": "57%"}, "Tauc gap": {"bar": "missed, with an error in a change of 23%, against a bar of 9% and 39% for predicting no change", "least_change_taken_as_resolved": "26%"}, "mean bond length": {"bar": "missed, with an error in a change of 2.7% among films, against a bar of 2% and 22% for predicting no change", "least_change_taken_as_resolved": "4%"}, "mean coordination number": {"bar": "missed, with an error in a change of 13% (15% among films), against a bar of 10% and 69% for predicting no change", "least_change_taken_as_resolved": "17%"}}}, "atoms_in_the_cell": {"B": 10, "O": 63, "Si": 24}, "density_g_per_cm3": 2.264, "youngs_modulus_gpa": 59.681, "mean_coordination": 3.706, "mean_bond_length_angstrom": 1.56, "formation_energy_ev_per_atom": -2.856, "static_dielectric_constant": 3.874, "refractive_index": 1.488, "tauc_gap_ev": 8.161, "bulk_modulus_gpa": 35.886, "shear_modulus_gpa": 24.403, "electronic_dielectric_constant": 2.191, "hse06_gap_between_levels_at_gamma_ev": 7.334, "failures": [], "structure_from_the_learned_potential": {"cubic_cell_side_angstrom": 10.957, "positions_angstrom": {"B": [[6.265, 9.655, 4.966], [0.454, 2.599, 2.398], [0.851, 2.908, 0.213], [7.787, 7.895, 9.221], [5.453, 7.078, 9.59], [7.896, 4.13, 10.448], [2.223, 8.184, 8.818], [7.446, 8.563, 0.401], [6.359, 1.501, 1.549], [7.739, 4.562, 6.438]], "O": [[9.698, 1.868, 8.974], [10.679, 3.672, 7.385], [4.728, 3.552, 8.75], [7.297, 3.493, 9.406], [6.168, 10.527, 6.016], [3.019, 0.064, 7.445], [2.853, 5.113, 7.712], [3.282, 5.199, 10.407], [6.254, 1.214, 0.212], [10.777, 10.627, 9.819], [5.316, 3.809, 3.66], [1.904, 1.981, 5.884], [0.058, 7.624, 1.127], [0.319, 0.05, 6.687], [5.001, 7.105, 10.882], [1.862, 7.545, 7.695], [6.444, 1.788, 4.858], [8.394, 8.331, 10.359], [9.609, 8.105, 3.274], [5.162, 8.879, 4.695], [8.5, 7.461, 8.165], [7.908, 10.94, 9.402], [1.43, 6.158, 5.685], [7.349, 7.621, 1.375], [7.41, 9.501, 4.191], [7.697, 5.473, 10.695], [10.3, 1.962, 5.269], [5.533, 6.339, 4.126], [10.574, 4.46, 4.851], [8.404, 3.429, 6.089], [0.612, 6.183, 3.229], [2.654, 7.39, 1.022], [9.205, 0.874, 0.474], [6.813, 5.179, 2.145], [3.779, 1.903, 4.312], [6.414, 7.947, 9.178], [4.993, 6.164, 8.699], [10.066, 2.352, 2.439], [6.643, 9.659, 0.385], [8.37, 5.729, 6.178], [9.004, 8.228, 5.798], [5.3, 1.431, 2.385], [0.898, 3.514, 1.434], [6.394, 1.835, 7.505], [1.357, 8.15, 9.858], [1.319, 1.804, 8.36], [6.542, 4.458, 7.075], [4.215, 5.532, 1.943], [6.483, 7.481, 6.345], [2.632, 0.066, 9.98], [9.286, 5.883, 1.92], [2.188, 4.136, 4.285], [8.731, 3.464, 0.349], [8.496, 0.586, 6.412], [3.895, 6.948, 6.068], [0.527, 3.573, 10.018], [3.444, 8.828, 8.864], [9.896, 10.364, 4.535], [0.988, 1.536, 0.283], [5.193, 10.732, 9.239], [1.361, 9.851, 0.886], [1.292, 1.978, 3.266], [7.513, 1.969, 2.118]], "Si": [[1.387, 8.263, 0.517], [8.903, 2.196, 1.341], [6.485, 10.857, 10.238], [2.301, 2.508, 4.417], [2.555, 6.426, 6.78], [0.067, 2.762, 8.678], [1.183, 0.03, 10.687], [6.927, 1.0, 6.205], [7.823, 6.065, 1.277], [5.233, 7.38, 5.31], [6.237, 3.298, 8.188], [9.383, 0.542, 9.856], [5.436, 5.238, 2.968], [8.048, 7.246, 6.63], [10.019, 3.401, 5.912], [5.274, 2.215, 3.822], [1.675, 0.913, 7.06], [8.964, 9.047, 4.406], [10.381, 6.95, 2.435], [9.986, 0.463, 5.751], [0.986, 5.227, 4.472], [3.924, 4.959, 8.919], [3.757, 6.287, 0.596], [3.634, 10.443, 8.864]]}}, "structure_relaxed_by_dft": {"cubic_cell_side_angstrom": 10.95, "positions_angstrom": {"B": [[6.26, 9.642, 4.967], [0.467, 2.607, 2.389], [0.861, 2.927, 0.203], [7.788, 7.893, 9.231], [5.445, 7.075, 9.597], [7.882, 4.136, 10.434], [2.222, 8.187, 8.809], [7.45, 8.569, 0.42], [6.358, 1.503, 1.547], [7.726, 4.549, 6.416]], "O": [[9.697, 1.874, 8.962], [10.669, 3.674, 7.361], [4.716, 3.543, 8.745], [7.289, 3.506, 9.384], [6.178, 10.499, 6.034], [3.028, 0.067, 7.436], [2.837, 5.113, 7.716], [3.277, 5.191, 10.41], [6.261, 1.226, 0.206], [10.774, 10.621, 9.809], [5.317, 3.79, 3.659], [1.906, 1.989, 5.881], [0.045, 7.631, 1.123], [0.327, 0.045, 6.689], [4.983, 7.1, 10.888], [1.853, 7.549, 7.687], [6.445, 1.763, 4.86], [8.398, 8.331, 10.368], [9.59, 8.087, 3.271], [5.155, 8.866, 4.696], [8.489, 7.453, 8.168], [7.906, 10.932, 9.387], [1.41, 6.145, 5.687], [7.342, 7.616, 1.384], [7.402, 9.497, 4.185], [7.676, 5.481, 10.69], [10.3, 1.949, 5.257], [5.526, 6.322, 4.138], [10.567, 4.442, 4.817], [8.394, 3.417, 6.059], [0.616, 6.186, 3.221], [2.635, 7.38, 1.028], [9.198, 0.883, 0.467], [6.807, 5.173, 2.15], [3.783, 1.891, 4.321], [6.41, 7.947, 9.198], [4.989, 6.155, 8.705], [10.071, 2.365, 2.423], [6.654, 9.671, 0.4], [8.367, 5.72, 6.18], [8.986, 8.228, 5.797], [5.301, 1.417, 2.387], [0.918, 3.528, 1.428], [6.391, 1.822, 7.511], [1.363, 8.162, 9.855], [1.325, 1.813, 8.349], [6.522, 4.44, 7.046], [4.209, 5.521, 1.954], [6.474, 7.466, 6.347], [2.63, 0.06, 9.964], [9.283, 5.87, 1.914], [2.192, 4.137, 4.279], [8.715, 3.469, 0.341], [8.502, 0.579, 6.421], [3.879, 6.939, 6.065], [0.527, 3.59, 9.999], [3.453, 8.821, 8.852], [9.897, 10.348, 4.532], [0.99, 1.551, 0.268], [5.195, 10.73, 9.241], [1.358, 9.855, 0.891], [1.307, 1.979, 3.254], [7.511, 1.976, 2.12]], "Si": [[1.377, 8.267, 0.519], [8.898, 2.205, 1.336], [6.487, 10.858, 10.233], [2.309, 2.507, 4.412], [2.536, 6.422, 6.777], [0.069, 2.773, 8.66], [1.185, 0.041, 10.68], [6.93, 0.986, 6.214], [7.815, 6.06, 1.282], [5.222, 7.371, 5.316], [6.225, 3.294, 8.177], [9.381, 0.544, 9.843], [5.431, 5.224, 2.977], [8.043, 7.236, 6.633], [10.01, 3.392, 5.888], [5.276, 2.197, 3.827], [1.683, 0.915, 7.053], [8.954, 9.038, 4.4], [10.373, 6.944, 2.428], [9.988, 0.453, 5.75], [0.983, 5.223, 4.461], [3.914, 4.953, 8.917], [3.743, 6.281, 0.611], [3.643, 10.436, 8.854]]}}, "run_times": ["melt and quench on the learned potential PET-MAD-S 1.6, 4 runs (97 to 102 atoms): 2,838 to 7,088 s each on 4 vCPUs (AMD EPYC, Intel Xeon).", "r²SCAN+rVV10 relaxation in VASP, 6 runs (97 to 102 atoms): 223 to 1,832 s each on 16 vCPUs (AMD EPYC, Intel Xeon).", "r²SCAN response to a field in VASP, 4 runs (97 to 102 atoms): 559 to 1,445 s each on 16 vCPUs (AMD EPYC, Intel Xeon).", "r²SCAN response to a field in VASP (again, by damped steps, as the Born charges had missed their sum rule), 3 runs (97 to 102 atoms): 922 to 1,291 s each on 16 vCPUs (AMD EPYC, Intel Xeon).", "r²SCAN+rVV10 force constants in VASP, 4 runs (97 to 102 atoms): 431 to 1,774 s each on 16 vCPUs (AMD EPYC, Intel Xeon).", "r²SCAN+rVV10 elastic constants in VASP, 6 runs (97 to 102 atoms): 643 to 1,110 s each on 16 vCPUs (AMD EPYC, Intel Xeon).", "HSE06 levels in VASP, 4 runs (97 to 102 atoms): 81 to 156 s each on 16 vCPUs (AMD EPYC).", "r²SCAN optical spectrum in VASP, 4 runs (97 to 102 atoms): 395 to 621 s each on 16 vCPUs (AMD EPYC, Intel Xeon).", "melt and quench on the learned potential PET-MAD-S 1.6 (with VASP's single points, to correct its pressure), 2 runs (97 to 102 atoms): 2,573 to 3,877 s each on 4 vCPUs (Intel Xeon)."]}